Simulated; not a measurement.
{"formula": "NaTlPb2Br6", "space_group": "R3", "property": "Bader charges", "method": {"name": "r²SCAN+rVV10, with Bader's analysis of the density", "program": "our DFT code", "known_error": "In our tests on over 100 crystals, our DFT code's and VASP's mean charges of an element differed by 0.01 e in the median, and by about 0.3 e at most, in perchlorates, where our DFT code's match a calculation with all the electrons."}, "notes": ["A Bader charge is not an oxidation state: in a salt it's usually smaller, and in an alloy it also counts how the atoms share the space.", "Our own script averages the atoms' charges, and gives any maximum of the density on a bond between two like atoms of a non-metal or metalloid to those atoms.", "The values leave out spin–orbit coupling.", "The remaining notes are on the crystal's structure and ground state.", "Without spin–orbit coupling, the gap in r²SCAN+rVV10 of a halide of Tl or Pb is typically about 10% too narrow.", "With spin–orbit coupling a gap in r²SCAN+rVV10 is usually too narrow, so it needn't be nearer the real one than the gap without."], "values": {"mean_charges_e": {"Na": 0.88, "Tl": 0.69, "Pb": 1.22, "Br": -0.67}, "mean_basin_volumes_Å3": {"Na": 10.0, "Tl": 33.3, "Pb": 25.6, "Br": 41.9}}, "structure": {"cell": {"a": 7.75, "c": 20.39}, "sites": [["Na", "3a", 0, 0, 0], ["Tl", "3a", 0, 0, 0.4855], ["Pb", "3a", 0, 0, 0.1989], ["Pb", "3a", 0, 0, 0.6894], ["Br", "9b", 0.0157, 0.3535, 0.2672], ["Br", "9b", 0.0695, 0.7122, 0.7659]], "relaxed_in": "r²SCAN+rVV10", "starting_structure": "a calculated one from the Alexandria database"}, "ground_state": {"method": "r²SCAN+rVV10", "program": "our DFT code", "energy_above_hull_meV_per_atom": 63, "magnetic_order": "none"}, "notes_on_the_results": {"notes": ["The basins leave out 2% of the cell, where the density is under 0.001 electrons per bohr³."]}, "run_times": {"this_property": ["Our DFT code, r²SCAN+rVV10 single point with Bader charges (10 atoms, 5×5×5 k-mesh): 53 s on 4 vCPUs (AMD EPYC)."]}}